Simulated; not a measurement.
{"formula": "Ba2Pd12Bi7", "space_group": "P-3", "property": "Bader charges", "method": {"name": "r²SCAN, with Bader's analysis of the density", "program": "our DFT code", "known_error": "In our tests on over 100 crystals, our DFT code's and VASP's mean charges of an element differed by 0.01 e in the median, and by about 0.3 e at most, in perchlorates, where our DFT code's match a calculation with all the electrons."}, "notes": ["Sites are numbered by element in the order of the structure's list, and are given only where an element's atoms differ by 0.05 e or more.", "A Bader charge is not an oxidation state: in a salt it's usually smaller, and in an alloy it also counts how the atoms share the space.", "Our own script averages the atoms' charges, and gives any maximum of the density on a bond between two like atoms of a non-metal or metalloid to those atoms.", "Electrons between the atoms, as in an electride, count as an atom's unless the density has a maximum there.", "The values leave out spin–orbit coupling."], "structure": {"cell": {"a": 10.606, "c": 4.79}, "sites": [["Ba", "2d", "1/3", "2/3", 0.283], ["Pd", "6g", 0.0574, 0.4331, 0.6965], ["Pd", "6g", 0.1215, 0.8735, 0.3289], ["Bi", "1a", 0, 0, 0], ["Bi", "6g", 0.0956, 0.7049, 0.8069]], "relaxed_in": "r²SCAN", "starting_structure": "a calculated one from the Alexandria database"}, "values": {"mean_charges_e": {"Ba": 1.31, "Pd": -0.39, "Bi": 0.29}, "charges_of_unlike_sites_e": {"Pd1": -0.48, "Pd2": -0.3, "Bi1": 0.55, "Bi2": 0.25}, "mean_basin_volumes_Å3": {"Ba": 26.4, "Pd": 20.3, "Bi": 24.4}}, "ground_state": {"method": "r²SCAN", "program": "our DFT code", "energy_above_hull_meV_per_atom": 32, "magnetic_order": "none"}, "run_times": {"this_property": ["Our DFT code, r²SCAN single point with Bader charges (21 atoms, 275 k-points): 57 s on 16 vCPUs (Intel Xeon)."]}}